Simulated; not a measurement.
{"formula": "BaGa2Te4", "space_group": "Cccm", "property": "spin–orbit splittings at the band edges", "method": {"name": "r²SCAN with spin–orbit coupling", "program": "dft", "known_error": "In our tests on 11 semiconductors with no atom heavier than tellurium, r²SCAN's split-off energies were typically 5% under the measured ones (in Carrier and Wei, arXiv:cond-mat/0403409), while its gaps are usually too narrow, and its spin splittings have had only one test against measurement (Sakano et al., arXiv:1205.3005)."}, "notes": ["The bands, and so the gap, were made self-consistent with spin–orbit coupling, with no atom moved.", "The crystal has an inversion, which with time reversal keeps every level twofold, so no band's spins are split.", "Coordinates of k are in the reciprocal axes of the conventional cell.", "The remaining notes are on the crystal's structure and ground state.", "Without spin–orbit coupling, a narrow gap in r²SCAN+rVV10 of a compound of Sb, Te, Hg or Tl can be too wide as well as too narrow.", "With spin–orbit coupling a gap in r²SCAN+rVV10 is usually too narrow, so it needn't be nearer the real one than the gap without."], "structure": {"cell": {"a": 6.743, "b": 12.023, "c": 12.06}, "sites": [["Ba", "4a", 0, 0, 0.25], ["Ga", "8l", 0.0007, 0.2551, 0], ["Te", "8k", 0.25, 0.25, 0.1686], ["Te", "8l", 0.2433, 0.9186, 0]], "relaxed_in": "r²SCAN+rVV10", "starting_structure": "a calculated one from the Alexandria database"}, "values": {"r²SCAN_gap_without_the_coupling_eV": 0.85, "r²SCAN_gap_with_the_coupling_eV": 0.61, "valence_top_at": "Γ", "conduction_bottom_at": "zone-boundary point k = (0, 1, 0)", "valence_spin_splitting_meV": 0, "valence_spin_splitting_coefficient_α_eV_Å": 0, "conduction_spin_splitting_meV": 0, "conduction_spin_splitting_coefficient_α_eV_Å": 0}, "ground_state": {"method": "r²SCAN+rVV10", "program": "dft", "energy_above_hull_meV_per_atom": 0, "magnetic_order": "none"}, "notes_on_the_results": {"notes": ["Without the coupling, neither edge is a threefold level that lies clear of the other bands, so no split-off energy is given."]}, "run_times": {"this_property": ["r²SCAN single point, 2 runs (14 atoms): 17 s (24 k-points) and 35 s (108 k-points) on 4 vCPUs (AMD EPYC).", "r²SCAN single point with band energies (14 atoms, 48 k-points, bands at 56 k-points): 15 s on 16 vCPUs (AMD EPYC).", "r²SCAN single point with band energies (14 atoms, 48 k-points, bands at 21 k-points): 31 s on 4 vCPUs (AMD EPYC).", "r²SCAN+SOC single point with band energies (14 atoms, 32 k-points, with a search for the band edges over many further k-points): 26 s on 16 vCPUs (AMD EPYC).", "Together these used 16 vCPU-minutes."]}}